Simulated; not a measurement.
{"formula": "AlWO4", "space_group": "C2/m", "property": "vacancy", "of": {"defect": "Al vacancy", "charge": 0}, "method": {"name": "r²SCAN+U (U = 3 eV on W) supercell, relaxed in a fixed cell", "program": "dft", "known_error": ""}, "notes": ["Only the neutral defect was calculated, though in a crystal with a gap a charged one may cost less.", "The values leave out spin–orbit coupling.", "The remaining notes are on the crystal's structure and ground state.", "In our tests on oxides, the gap in r²SCAN with a U missed measured ones by 0.5 eV on average, and was about as often too wide as too narrow."], "values": {"formation_energy_with_its_atom_put_in_its_element_eV": null, "element_as": null, "change_of_net_moment_muB": null}, "structure": {"cell": {"a": 9.114, "b": 5.726, "c": 4.563, "beta": 92.34}, "sites": [["Al", "4i", 0.2393, 0, 0.5107], ["W", "4g", 0, 0.272, 0], ["O", "4i", 0.0972, 0, 0.8008], ["O", "4i", 0.3849, 0, 0.2219], ["O", "8j", 0.1506, 0.2544, 0.3028]], "relaxed_in": "r²SCAN+U (U = 3 eV on W)", "starting_structure": "a measured one from the Crystallography Open Database"}, "ground_state": {"method": "r²SCAN+U", "program": "dft", "energy_above_hull_meV_per_atom": 0, "magnetic_order": "none"}, "notes_on_the_results": {"notes": ["Its energy isn't settled. It changes the moments of atoms over 5.2 Å away by up to 0.4 μB, so either its own holes or electrons have settled far from it, or the whole supercell has turned magnetic. In a supercell of 96 atoms that repeats every 10.8 Å, the calculation gave 7.54 eV for the vacancy, against fcc Al (space group Fm-3m). The cell's net moment changed by 1.00 μB. A lone vacancy's energy in this crystal may be very different, so nothing here counts as a value. A learned potential (PET-OMat) gave DFT its first guess. Eight further starting structures for DFT had a new bond between two of the vacancy's anions, or one anion moved into the empty site. One of the first kind gave the lowest form, though those anions moved apart again."]}, "run_times": {"this_property": ["The learned potential PET-OMat, relaxations of a supercell with a vacancy (95 atoms, 1 defect position): 2.8 min on 16 vCPUs (AMD EPYC).", "r²SCAN+U relaxation in a fixed cell, 19 runs (9 k-points): from 51 s (96 atoms, 9 steps) to 4.0 min (95 atoms, spin-polarised, 13 steps) on 16 vCPUs (AMD EPYC), summing to 44 min.", "r²SCAN+U single point, 23 runs (95 atoms, spin-polarised): from 58 s (9 k-points) to 2.1 min (16 k-points) on 16 vCPUs (AMD EPYC), summing to 33 min.", "r²SCAN+U single point, 2 runs (12 atoms): 7 s (72 k-points) and 8 s (128 k-points) on 4 vCPUs (AMD EPYC).", "Together these used 21 vCPU-hours.", "Its runs, timed or not, include those on the perfect crystal, but not any shared ones behind its element's energy."]}}